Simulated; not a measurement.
{"formula": "Li3Ba2NbN4", "space_group": "C2/c", "property": "Seebeck coefficient against doping and temperature", "of": {"carriers": "holes"}, "method": {"name": "Boltzmann equation at a constant relaxation time, on r²SCAN's bands with spin–orbit coupling", "program": "The DFT code and BoltzTraP2 26.3.1", "known_error": "In our only tests with gaps over 1 eV in r²SCAN, on three oxides and TiCoSb, whose gaps reach 2.2 eV, it fell short of all 14 measured coefficients, typically by a third. Our checks add no k-points between the lines that a note describes, so a value can occasionally be off by several times what they show, above all where many bands cross near an edge, as in a supercell."}, "notes": ["Each mass is that of one parabolic band with as many holes and the same conductivity or Seebeck coefficient.", "The values without an axis are for grains of all orientations side by side. In so low a symmetry the axes are the conductivity's principal ones, which are found anew at each doping and temperature.", "While one sign of carrier conducts, the coefficient depends on how the relaxation time changes with energy, and not on its length. The second set of values has scattering in proportion to the density of states, which in doped crystals missed measurements by more, nearly always falling short, and sometimes had the wrong sign.", "The highest power factor is sought among the dopings of 10¹⁷ to 10²¹ per cm³ that give the coefficient the carriers' own sign, and leave the Fermi level within 0.5 eV of the gap.", "Doping only moves the Fermi level in the static crystal's bands, which is crude at 10²¹ per cm³. Phonon drag and polarons are left out, and whether the crystal can be so doped or so heated isn't calculated.", "The remaining notes are on the crystal's structure and ground state.", "The gap in r²SCAN is typically 20 to 30% too narrow, by our tests."], "structure": {"cell": {"a": 11.245, "b": 5.653, "c": 11.049, "beta": 118.75}, "sites": [["Li", "4e", 0, 0.1145, 0.25], ["Li", "8f", 0.1777, 0.2077, 0.544], ["Ba", "8f", 0.1518, 0.2821, 0.1113], ["Nb", "4e", 0, 0.6357, 0.25], ["N", "8f", 0.0777, 0.1611, 0.6624], ["N", "8f", 0.1376, 0.4282, 0.3873]], "relaxed_in": "r²SCAN", "starting_structure": "a calculated one from the Materials Project"}, "values": {"net_doping_per_cm3": [1e+18, 1e+19, 1e+20, 1e+21], "seebeck_coefficient_microvolt_per_K": {"300 K": [733, 535, 339, 158], "600 K": [804, 606, 408, 211], "900 K": [834, 636, 438, 239]}, "seebeck_coefficient_with_scattering_by_density_of_states_microvolt_per_K": {"300 K": [670, 471, 276, null], "600 K": [770, 572, 374, 186], "900 K": [818, 620, 422, 228]}, "seebeck_coefficient_by_axis_microvolt_per_K": {"best conducting": {"300 K": [null, null, null, null], "600 K": [null, null, null, null], "900 K": [null, null, null, null]}, "second": {"300 K": [null, null, null, null], "600 K": [null, null, null, null], "900 K": [null, null, null, null]}, "third": {"300 K": [null, null, null, null], "600 K": [null, null, null, null], "900 K": [null, null, null, null]}}, "conductivity_over_relaxation_time_1e18_per_ohm_m_s": {"300 K": [null, null, null, null], "600 K": [null, null, null, null], "900 K": [null, null, null, null]}, "conductivity_over_relaxation_time_by_axis_1e18_per_ohm_m_s": {"best conducting": {"300 K": [null, null, null, null], "600 K": [null, null, null, null], "900 K": [null, null, null, null]}, "second": {"300 K": [null, null, null, null], "600 K": [null, null, null, null], "900 K": [null, null, null, null]}, "third": {"300 K": [null, null, null, null], "600 K": [null, null, null, null], "900 K": [null, null, null, null]}}, "fermi_level_below_the_valence_band_top_eV": {"300 K": [-0.16, -0.1, -0.04, 0.04], "600 K": [-0.38, -0.26, -0.14, -0.01], "900 K": [-0.61, -0.43, -0.26, -0.07]}, "conductivity_mass_in_electron_masses": {"300 K": [null, null, null, null], "600 K": [null, null, null, null], "900 K": [null, null, null, null]}, "seebeck_mass_in_electron_masses": {"300 K": [6.4, 6.4, 6.4, 6.6], "600 K": [5.6, 5.6, 5.5, 5.3], "900 K": [4.7, 4.7, 4.7, 4.4]}, "highest_power_factor_over_relaxation_time_1e10_W_per_m_K2_s": {"300 K": null, "600 K": null, "900 K": null}, "doping_at_that_power_factor_per_cm3": {"300 K": null, "600 K": null, "900 K": null}, "seebeck_coefficient_at_that_power_factor_microvolt_per_K": {"300 K": null, "600 K": null, "900 K": null}, "gap_of_these_bands_eV": 2.82}, "ground_state": {"method": "r²SCAN", "program": "dft", "energy_above_hull_meV_per_atom": 4, "magnetic_order": "none"}, "notes_on_the_results": {"notes": ["The bands have a gap of 2.82 eV, against a gap of 2.82 eV without spin–orbit coupling.", "Within 0.3 eV of their top, the valence bands have maxima at a point near k = (0.49, 0.38, −0.49) (4 valleys), at the zone-boundary point k = (0.5, 0.5, −0.5) (2 valleys, 0.05 eV lower), at a point near k = (0.28, 0, −0.1) (2 valleys, 0.19 eV lower), at a point near k = (0.87, 0.37, −0.11) (2 valleys, 0.23 eV lower) and further off at other points. Here k is in the reciprocal axes of the conventional cell. Valleys with a barrier of under 15 meV between them count as one. Where two bands cross, the interpolation can make the crossing look like a valley.", "The sums count the calculated bands' states within 1.2 eV of the band edges, with BoltzTraP2's limit on the Fermi function's argument (fd._FD_XMAX) set to 60. For the second set, our script finds the mean squared velocity at each energy in bins of 0.005 meV, on up to eight randomly shifted k-meshes.", "BoltzTraP2 interpolated the bands from 2,900 k-points that symmetry leaves distinct, and misses further points near the edges by about 1 meV. The crystal's lattice planes lie up to 9.7 Å apart, so each k-point near a band edge was put on a line of 16 across the zone, at right angles to those planes. As a check, the sums were repeated with lines of half as many, and with a Fourier series that is smoother from one line to the next, each time with other random shifts. That changes the given tables of Seebeck coefficients and conductivities by 5% or less, with a coefficient's size taken as at least 86 μV/K and at most 500. Any that it changes by over 5%, or doesn't give, is null, as is an axis's coefficient wherever its conductivity is. So is any mass or power factor that rests on one, or itself changes by over 10%, or whose best doping isn't settled."]}, "run_times": {"this_property": ["r²SCAN+SOC single point with band energies, 3 runs (20 atoms, 30 k-points): from 27 s (bands at 41 k-points) to 1.9 min (bands at 258 k-points) on 16 vCPUs (AMD EPYC), summing to 3.0 min.", "r²SCAN+SOC single point with band energies, 11 runs (20 atoms, 30 k-points): from 2.1 min (bands at 233 k-points) to 10 min (bands at 234 k-points) on 16 vCPUs (Intel Xeon), summing to 52 min.", "BoltzTraP2, band interpolation and Boltzmann transport, 3 runs (20 atoms, 18 bands): from 31 s (1,460 irreducible k-points) to 59 s (2,900 irreducible k-points) on 4 vCPUs (AMD EPYC), summing to 2.3 min.", "BoltzTraP2, band interpolation and search for valleys (20 atoms, 18 bands, 335 irreducible k-points): 4 s on 4 vCPUs (AMD EPYC).", "Together these used 15 vCPU-hours."]}}